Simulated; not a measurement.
{"formula": "InAlP2", "space_group": "P-4m2", "property": "a dopant's or impurity's charge states, levels and formation energy", "of": {"defect": "Pd on In's site"}, "series": ["Guests on In's site in InAlP2 (P-4m2)", "Pd on In's site in different crystals"], "results": {"r²SCAN": {"method": {"name": "r²SCAN supercell at one k-point, searched from several starting structures in PBEsol, corrected for its size, and set against HSE06's band edges, with the energies of the states that are stable or nearly so from a larger supercell of 96 atoms", "program": "VASP 6.6.1 for the supercells and the alignment of the band edges, and our DFT code for the host's permittivities, gap in HSE06 and competing phases, with our own scripts for the search, the relaxations and the size correction", "known_error": "As it's run here, against 33 measured levels of 4d and 5d metals on a site (21 in Si or Ge), this method was 0.18 eV off on average, or 14% of the gap (35% at worst), and mostly too high, where guessing mid-gap is 26% off. Any that it didn't find in the gap (5) count as at its edge. That passed our mark. The tests of the method as it's run here weren't blind: the calculation, and our rules for which values count, were refined after results on those cases had been seen, though nothing was fitted to them. Formation energies were checked only for 8 interstitial 3d metals in Si, and were 0.43 eV (16%) from measured ones on average, and mostly too low.", "formation_energies": "They are VASP's, all shifted by under 0.01 eV, which is our DFT code's difference from it on single points at a charge of −1, each with its own elements. That is because VASP's PAW files here are lighter."}, "values": {"host_band_gap_in_HSE06_eV": 2.27, "stable_charges": [1, 0, -1, -2], "transition_levels": [{"charges": "+1/0", "above_valence_band_eV": 0.43, "below_conduction_band_eV": 1.84}, {"charges": "0/-1", "above_valence_band_eV": 0.98, "below_conduction_band_eV": 1.29}, {"charges": "-1/-2", "above_valence_band_eV": 1.61, "below_conduction_band_eV": 0.66}], "formation_energy_with_fermi_level_at_valence_band_top_eV": {"+2": 2.0, "+1": 1.94, "0": 2.37, "-1": 3.35, "-2": 4.96, "-3": 7.23}, "formation_energy_with_fermi_level_in_mid_gap_eV": 2.22, "growth_for_these_energies": {"favours_the_defect": "most", "chemical_potentials_from_elements_at_0_K_eV": {"Pd": -0.79, "In": -0.4}, "in_equilibrium_with": ["the phases into which the crystal would decompose, in its place", "solid InP from the Materials Project", "solid PdP₂ from the Materials Project", "solid Pd₂In₃ from the Materials Project"]}, "unpaired_electrons": {"+1": 0, "0": 1, "-1": null, "-2": 1}}, "bader_charges": {"method": "Bader's partition of r²SCAN's density in our DFT code, on VASP's structures and spins, in units of e. They are usually much smaller than formal charges.", "by_the_cell's_charge": {"+1": {"guest": 0.01, "atom_that_it_replaces": 0.97, "nearest_neighbours": [{"element": "P", "count": 4, "mean_charge": -1.23, "in_the_perfect_crystal": -1.58}]}, "0": {"guest": 0.01, "atom_that_it_replaces": 0.97, "nearest_neighbours": [{"element": "P", "count": 4, "mean_charge": -1.34, "in_the_perfect_crystal": -1.58}]}, "−1": {"guest": 0.0, "atom_that_it_replaces": 0.97, "nearest_neighbours": [{"element": "P", "count": 4, "mean_charge": -1.45, "in_the_perfect_crystal": -1.58}]}, "−2": {"guest": -0.09, "atom_that_it_replaces": 0.97, "nearest_neighbours": [{"element": "P", "count": 4, "mean_charge": -1.53, "in_the_perfect_crystal": -1.58}]}}}, "second_code": {"method": "Our DFT code repeated the stable states in r²SCAN as single points on VASP's structures and spins, with its own PAW files and its own energies of the elements. It then searched each for a lower electronic state, with the spin free and the atoms held. The structures, the band edges, any change in a larger supercell and any hydrogen-like estimate are taken from the first calculation, so those aren't checked.", "levels_above_valence_band": {"(+1/0)": {"VASP_eV": 0.43, "dft_eV": 0.43, "difference_as_percent_of_the_gap": 0.1}, "(0/−1)": {"VASP_eV": 0.98, "dft_eV": 0.98, "difference_as_percent_of_the_gap": -0.1}, "(−1/−2)": {"VASP_eV": 1.61, "dft_eV": 1.58, "difference_as_percent_of_the_gap": -1.1}}, "formation_energy_from_the_elements_in_mid_gap": {"VASP_eV": 1.83, "dft_eV": 1.83, "difference_as_percent": 0.1}, "search_by_charge": {"+1": "It found no state more than 0.05 eV lower.", "0": "It found no state more than 0.05 eV lower.", "−1": "It found no state more than 0.05 eV lower.", "−2": "It found no state more than 0.05 eV lower."}}, "g0w0": {"method": "Our DFT code ran G₀W₀ from r²SCAN, without spin–orbit coupling, on the host's own cell, with a k-mesh of 4×4×3, and on the defect's closed shells, with the supercell's 48 sites and one k-point. A closed shell's quasiparticle gives the level with the atoms held, and our own code corrects that for the cell's size, taking its charge as a point. VASP's energy of the relaxation that follows is added where an electron leaves, and subtracted where one arrives. A level that takes several electrons at once is the mean of its steps. These levels weren't converged in the cell's size or checked against measurements, and a d or f level can depend strongly on the functional from which G₀W₀ starts.", "host's_gap_eV": 2.49, "levels": {"(+1/0)": {"r²SCAN's_level_as_percent_of_HSE06's_gap": 19, "G₀W₀'s_level_above_its_valence_band_eV": 0.43, "as_percent_of_its_gap": 17, "steps": [{"from_charge": 1, "to_charge": 0, "G₀W₀'s_level_with_the_atoms_held_eV": 0.64, "r²SCAN's_relaxation_energy_eV": 0.18, "change_in_a_larger_supercell_eV": -0.04}]}}}}, "HSE06": {"method": {"name": "HSE06 supercell at one k-point, with the atoms relaxed from where r²SCAN left them after a search in PBEsol, and corrected for its size, with r²SCAN's changes of energy in a larger supercell of 96 atoms", "program": "Our DFT code, after the semilocal runs in VASP 6.6.1, with our own scripts for the search, the relaxations and the size correction", "known_error": "As it's run here, against 33 measured levels of 4d and 5d metals on a site (21 in Si or Ge), this method was 0.12 eV off on average, or 10% of the gap (32% at worst), and mostly too high, where guessing mid-gap is 26% off. Any that it didn't find in the gap (6) count as at its edge. That passed our mark. The tests of the method as it's run here weren't blind: the calculation, and our rules for which values count, were refined after results on those cases had been seen, though nothing was fitted to them."}, "values": {"host_band_gap_eV": 2.27, "stable_charges": [1, 0, -1, -2], "transition_levels": [{"charges": "+1/0", "above_valence_band_eV": 0.31, "below_conduction_band_eV": 1.96}, {"charges": "0/-1", "above_valence_band_eV": 0.87, "below_conduction_band_eV": 1.39}, {"charges": "-1/-2", "above_valence_band_eV": 1.51, "below_conduction_band_eV": 0.75}], "capture_of_a_carrier": {"charge_before": 0, "captures": "electron", "zero_phonon_line_eV": 1.39, "relaxation_energy_eV": 0.19, "mean_phonon_energy_meV": 36, "huang_rhys_factor": 5.3, "classical_barrier_to_nonradiative_capture_eV": 1.92, "emission_peak_if_radiative_eV": 1.2, "emission_width_at_300_K_eV": 0.25}}}, "DD-RSH-CAM": {"method": {"name": "DD-RSH-CAM supercell at one k-point, with the atoms relaxed from where r²SCAN left them after a search in PBEsol, and corrected for its size, with r²SCAN's changes of energy in a larger supercell of 96 atoms", "program": "Our DFT code, after the semilocal runs in VASP 6.6.1, with our own scripts for the search, the relaxations and the size correction", "known_error": "As it's run here, against 31 measured levels of 4d and 5d metals on a site (21 in Si or Ge), this method was 0.17 eV off on average, or 13% of the gap (32% at worst), and mostly too high, where guessing mid-gap is 25% off. Any that it didn't find in the gap (6) count as at its edge. That passed our mark. It gave no value for 2 more. The tests of the method as it's run here weren't blind: the calculation, and our rules for which values count, were refined after results on those cases had been seen, though nothing was fitted to them."}, "values": {"host_band_gap_eV": 2.38, "stable_charges": [1, 0, -1, -2], "transition_levels": [{"charges": "+1/0", "above_valence_band_eV": 0.37, "below_conduction_band_eV": 2.01}, {"charges": "0/-1", "above_valence_band_eV": 0.9, "below_conduction_band_eV": 1.48}, {"charges": "-1/-2", "above_valence_band_eV": 1.59, "below_conduction_band_eV": 0.79}], "capture_of_a_carrier": {"charge_before": 0, "captures": "electron", "zero_phonon_line_eV": 1.48, "relaxation_energy_eV": 0.19, "mean_phonon_energy_meV": 36, "huang_rhys_factor": 5.4, "classical_barrier_to_nonradiative_capture_eV": 2.11, "emission_peak_if_radiative_eV": 1.28, "emission_width_at_300_K_eV": 0.25}}}}, "formation_energy_from_the_elements_in_mid_gap": {"about": "The guest comes from its element at 0 K, and any atom that it replaces returns to its own, so no compound limits their chemical potentials. The Fermi level is in the middle of HSE06's gap, and each method has its own lowest charge there. The elements have r²SCAN's structures and magnetic orders in each method, but for weak moments and moves worth under 0.05 eV, and any change that r²SCAN found in a larger supercell is added in each. Unless it's noted otherwise, the r²SCAN and rev-vdW-DF2 values are VASP's, shifted by our DFT code's difference from it on single points in r²SCAN. The HSE06 value comes from the same code and supercells as its levels, with no dispersion forces. The rev-vdW-DF2 value comes from single points in VASP on r²SCAN's structures and spins, at each charge within 0.5 eV of the lowest in r²SCAN. HSE06's and rev-vdW-DF2's formation energies haven't been checked against measurements. HSE06's value rests on elemental Pd, and a hybrid is poorly suited to a metal with partly filled d bands.", "r²SCAN": {"program": "VASP, shifted towards our DFT code", "charge": -1, "energy_eV": 1.83}, "HSE06": {"program": "our DFT code", "charge": -1, "energy_eV": 1.58, "by_charge_with_fermi_level_at_valence_band_top_eV": {"+1": 1.54, "0": 1.84, "−1": 2.71, "−2": 4.23}}, "rev-vdW-DF2": {"program": "VASP, shifted towards our DFT code", "charge": -1, "energy_eV": 1.47}, "agreement": {"on_the_sign": "they agree", "spread_eV": 0.36, "spread_as_percent_of_the_mean_size": 22}}, "explaining_quantities": {"about": "These are for the first supercell, and the charges that came out stable, except those whose energy is only an estimate. Each functional relaxes from the last one's structure, and stops once it's predicted to gain under 8 meV more (16 in r²SCAN, after its first step), so distances may be a few hundredths of an Å off its own minimum, or still the last one's. One k-point can split bonds that should be equal, by as much as 6% for a soft centre in a narrow gap, and so a splitting of that size doesn't show a real distortion. A guest's move off its site may be false too. Orbitals are Kohn–Sham ones at the supercell's one k-point, which misses the band edges, and count from that functional's own valence-band top with no correction for the cell's charge, so they aren't transition levels. The nearest atoms needn't all be bonded.", "host_band_edges_on_r²SCAN's_structure_with_the_mean_potentials_aligned": {"r²SCAN": {"valence_band_top_eV": 0.0, "conduction_band_bottom_eV": 1.92}, "HSE06": {"valence_band_top_eV": -0.27, "conduction_band_bottom_eV": 2.0}}, "host_static_permittivity_in_r²SCAN_principal_values": [10.9, 10.9, 11.0], "r²SCAN": {"moments_and_shares": "within VASP's atomic spheres", "nearest_atoms_of_the_replaced_atom_Å": {"P": [2.54, 2.54, 2.54, 2.54]}, "by_charge": {"+1": {"nearest_atoms_Å": {"P": [2.37, 2.37, 2.37, 2.37]}, "guest_off_its_site_Å": 0.02, "largest_move_of_a_host_atom_Å": 0.25, "the_cell's_moment_μB": 0, "highest_filled_orbital": {"eV": -0.22, "percent_on_the_guest": 34}, "lowest_empty_orbital": {"eV": 0.39, "percent_on_the_guest": 40}}, "0": {"nearest_atoms_Å": {"P": [2.36, 2.37, 2.4, 2.41]}, "guest_off_its_site_Å": 0.05, "largest_move_of_a_host_atom_Å": 0.22, "the_cell's_moment_μB": 1, "moment_on_the_guest_μB": 0.27, "highest_filled_orbital": {"eV": 0.29, "percent_on_the_guest": 39}, "lowest_empty_orbital": {"eV": 0.64, "percent_on_the_guest": 43}}, "-1": {"is_settled": false, "nearest_atoms_Å": {"P": [2.4, 2.4, 2.4, 2.4]}, "guest_off_its_site_Å": 0.02, "largest_move_of_a_host_atom_Å": 0.18, "the_cell's_moment_μB": 2, "moment_on_the_guest_μB": 0.63, "highest_filled_orbital": {"eV": 0.58, "percent_on_the_guest": 42}, "lowest_empty_orbital": {"eV": 1.05, "percent_on_the_guest": 51}}, "-2": {"nearest_atoms_Å": {"P": [2.36, 2.38, 2.41, 2.42]}, "guest_off_its_site_Å": 0.05, "largest_move_of_a_host_atom_Å": 0.21, "the_cell's_moment_μB": 1, "moment_on_the_guest_μB": 0.37, "highest_filled_orbital": {"eV": 1.04, "percent_on_the_guest": 55}, "lowest_empty_orbital": {"eV": 1.48, "percent_on_the_guest": 56}}}}, "HSE06": {"moments_and_shares": "Hirshfeld's and Voronoi's, in our DFT code", "nearest_atoms_of_the_replaced_atom_Å": {"P": [2.54, 2.54, 2.54, 2.54]}, "by_charge": {"+1": {"nearest_atoms_Å": {"P": [2.37, 2.37, 2.37, 2.37]}, "guest_off_its_site_Å": 0.02, "largest_move_of_a_host_atom_Å": 0.26, "the_cell's_moment_μB": 0, "highest_filled_orbital": {"eV": -0.35, "percent_on_the_guest": 13}, "lowest_empty_orbital": {"eV": 0.79, "percent_on_the_guest": 24}}, "0": {"nearest_atoms_Å": {"P": [2.35, 2.37, 2.41, 2.42]}, "guest_off_its_site_Å": 0.05, "largest_move_of_a_host_atom_Å": 0.24, "the_cell's_moment_μB": 1, "moment_on_the_guest_μB": 0.3, "highest_filled_orbital": {"eV": 0.18, "percent_on_the_guest": 20}, "lowest_empty_orbital": {"eV": 1.06, "percent_on_the_guest": 27}}, "-1": {"nearest_atoms_Å": {"P": [2.4, 2.41, 2.41, 2.41]}, "guest_off_its_site_Å": 0.01, "largest_move_of_a_host_atom_Å": 0.17, "the_cell's_moment_μB": 2, "moment_on_the_guest_μB": 0.73, "highest_filled_orbital": {"eV": 0.46, "percent_on_the_guest": 22}, "lowest_empty_orbital": {"eV": 1.51, "percent_on_the_guest": 33}}, "-2": {"nearest_atoms_Å": {"P": [2.36, 2.38, 2.43, 2.44]}, "guest_off_its_site_Å": 0.04, "largest_move_of_a_host_atom_Å": 0.2, "the_cell's_moment_μB": 1, "moment_on_the_guest_μB": 0.44, "highest_filled_orbital": {"eV": 0.89, "percent_on_the_guest": 30}, "lowest_empty_orbital": {"eV": 2.03, "percent_on_the_guest": 38}}}}, "DD-RSH-CAM": {"moments_and_shares": "Hirshfeld's and Voronoi's, in our DFT code", "nearest_atoms_of_the_replaced_atom_Å": {"P": [2.54, 2.54, 2.54, 2.54]}, "by_charge": {"+1": {"nearest_atoms_Å": {"P": [2.37, 2.37, 2.37, 2.37]}, "guest_off_its_site_Å": 0.02, "largest_move_of_a_host_atom_Å": 0.27, "the_cell's_moment_μB": 0, "highest_filled_orbital": {"eV": -0.37, "percent_on_the_guest": 10}, "lowest_empty_orbital": {"eV": 0.97, "percent_on_the_guest": 22}}, "0": {"nearest_atoms_Å": {"P": [2.35, 2.36, 2.41, 2.42]}, "guest_off_its_site_Å": 0.05, "largest_move_of_a_host_atom_Å": 0.24, "the_cell's_moment_μB": 1, "moment_on_the_guest_μB": 0.32, "highest_filled_orbital": {"eV": 0.13, "percent_on_the_guest": 17}, "lowest_empty_orbital": {"eV": 1.23, "percent_on_the_guest": 25}}, "-1": {"nearest_atoms_Å": {"P": [2.41, 2.41, 2.41, 2.41]}, "guest_off_its_site_Å": 0.01, "largest_move_of_a_host_atom_Å": 0.17, "the_cell's_moment_μB": 2, "moment_on_the_guest_μB": 0.79, "highest_filled_orbital": {"eV": 0.36, "percent_on_the_guest": 18}, "lowest_empty_orbital": {"eV": 1.76, "percent_on_the_guest": 34}}, "-2": {"nearest_atoms_Å": {"P": [2.37, 2.38, 2.44, 2.45]}, "guest_off_its_site_Å": 0.05, "largest_move_of_a_host_atom_Å": 0.2, "the_cell's_moment_μB": 1, "moment_on_the_guest_μB": 0.51, "highest_filled_orbital": {"eV": 0.81, "percent_on_the_guest": 27}, "lowest_empty_orbital": {"eV": 2.38, "percent_on_the_guest": 39}}}}}, "structure": {"host": {"relaxed_in": "r²SCAN", "relaxed_by": "our DFT code", "cell": {"a": 4.016, "c": 5.694}, "sites": [["In", "1a", 0, 0, 0], ["Al", "1c", 0.5, 0.5, 0.5], ["P", "2g", 0, 0.5, 0.2724]], "starting_structure": "a calculated one, made by putting other elements into a structure from the Materials Project or the Crystallography Open Database and relaxing it with the learned potential PET-OMat"}, "defect_in_r²SCAN": {"supercell_vectors_Å": [[-4.016, -8.033, -5.694], [4.016, -8.033, 5.694], [-8.033, 4.016, 5.694]], "the_16_nearest_atoms_from_the_guest_by_charge_Å": {"+1": [["P", -1.77, -0.03, -1.57], ["P", 1.76, -0.03, -1.58], ["P", 0.0, -1.8, 1.54], ["P", -0.01, 1.79, 1.56], ["In", 3.86, -0.02, -0.02], ["In", -3.87, -0.02, -0.01], ["In", 0.04, 3.89, -0.01], ["In", -0.01, -3.92, -0.01], ["Al", -1.94, 2.02, -2.89], ["Al", 1.96, 1.99, -2.89], ["Al", -2.03, -1.97, 2.87], ["Al", 2.02, 1.96, 2.89], ["Al", 2.02, -1.98, 2.88], ["Al", -2.04, 1.96, 2.89], ["Al", -1.95, -2.06, -2.89], ["Al", 1.95, -2.04, -2.92]], "0": [["P", -0.09, -1.77, 1.56], ["P", 0.01, 1.82, 1.52], ["P", 1.8, 0.09, -1.58], ["P", -1.85, -0.01, -1.55], ["In", -0.05, -3.86, 0.0], ["In", 3.88, 0.05, -0.06], ["In", 0.01, 3.92, -0.03], ["In", -3.93, 0.03, -0.03], ["Al", 1.96, -1.93, 2.85], ["Al", 1.94, -1.93, -2.89], ["Al", -2.03, 1.99, 2.83], ["Al", 2.0, 2.02, 2.85], ["Al", -1.99, 2.02, -2.86], ["Al", -2.01, -1.99, -2.88], ["Al", -2.07, -1.96, 2.87], ["Al", 1.98, 2.06, -2.91]], "-1, not settled": [["P", -1.84, -0.01, -1.54], ["P", 1.82, -0.02, -1.56], ["P", -0.01, -1.86, 1.52], ["P", -0.01, 1.85, 1.53], ["In", 3.88, -0.01, -0.05], ["In", -3.9, -0.01, -0.04], ["In", 0.01, 3.91, 0.02], ["In", -0.02, -3.92, 0.02], ["Al", 1.97, 2.0, 2.84], ["Al", 1.97, -2.0, 2.84], ["Al", -1.99, -1.99, 2.84], ["Al", 1.98, 1.96, -2.87], ["Al", -1.99, 1.97, -2.85], ["Al", -1.99, 1.99, 2.84], ["Al", -1.99, -1.99, -2.86], ["Al", 1.99, -1.99, -2.88]], "-2": [["P", -0.07, -1.79, 1.54], ["P", 0.02, 1.85, 1.5], ["P", 1.86, 0.08, -1.52], ["P", -1.91, 0.0, -1.5], ["In", -0.05, -3.85, 0.05], ["In", 3.91, 0.06, -0.08], ["In", -0.02, 3.92, 0.02], ["Al", 1.98, -1.88, -2.83], ["Al", 1.92, -1.96, 2.83], ["In", -3.95, 0.03, -0.05], ["Al", -1.97, 2.02, 2.8], ["Al", -2.05, -1.92, -2.83], ["Al", -2.03, 1.97, -2.81], ["Al", 1.95, 2.06, 2.83], ["Al", -2.01, -1.97, 2.84], ["Al", 2.0, 2.0, -2.86]]}}}, "notes": {"on all the methods": ["Charges from +3 to −3 were calculated, in a supercell of 48 atoms whose images lie 10.6 Å apart. There, at one mean-value k-point, away from Γ, VASP relaxed 57 defect structures with PBEsol, and then, with r²SCAN, the best at each charge that the defect held. A relaxation stops, often at its first step in the second functional, once it is predicted to gain under 4 meV more in the first or 8 meV in the second (16 after its first step), and that gain is counted. One that runs out of steps may have up to 50 meV left. The size correction (after Kumagai and Oba) uses a static permittivity of 10.9 to 11.0 by axis. Of the structures in PBEsol, 32 began from random distortions, at charges of +2, +1, 0, −1, −2 and −3. Where PBEsol left other forms near the best there, the lowest few were relaxed in r²SCAN too. That stage found no clearly lower state that is counted.", "Only the nearest neighbours are listed, so longer bonds may be left out.", "Every value leaves out spin–orbit coupling, which in r²SCAN narrows the host's gap by 0.05 eV (3%).", "The host was relaxed with its symmetry kept. On a coarser k-mesh that both codes took, VASP's gap with the supercell's PAW files differs from our DFT code's in HSE06 by +0.003 eV (+0.1%), and in DD-RSH-CAM by +0.011 eV (+0.5%).", "DD-RSH-CAM's share of exact exchange comes from the electronic permittivity in r²SCAN, and wasn't made self-consistent. Fitted to the screening in the random-phase approximation on r²SCAN's bands, its inverse range is 1.22 Å⁻¹.", "The search can still miss a lower structure. In 91 settled defects of a random sample, twelve further random starting structures at each charge that they held lowered the least energy at some Fermi level by over 0.1 eV in 11, in r²SCAN's first supercell. The median of those falls was 0.4 eV (17% of the gap), and the largest 1.9 eV. Counting unstable charges too, 27 of 424 states fell by over 0.1 eV. This record's values include no such further random structures.", "To scale any error here, 0.1 eV is 4.4% of this crystal's gap in HSE06. The tests and other runs of ours that the methods' notes cite mostly used earlier builds of the programs."], "on r²SCAN": ["Aligned by the mean electrostatic potential, HSE06's valence-band top lies 0.27 eV below r²SCAN's, and its conduction-band bottom 0.08 eV above r²SCAN's, whose gap is 1.92 eV with the supercell's settings. Unless it is said below, a deep level stays put while those edges move, so its depth changes by that edge's shift.", "With r²SCAN, VASP also relaxed the states that are stable or nearly so in a larger supercell, of 96 atoms whose images lie 13.9 Å apart, and corrected them likewise. That changed their energies by −0.09 eV at +2, +0.13 eV at +1, +0.10 eV at 0, +0.09 eV at −1, −0.01 eV at −2, +0.03 eV at −2 with the hole trapped and −0.14 eV at −3. The results include those changes, while the structures and the relaxation that follows a capture are the first cell's. Any other charge takes the change of the nearest one that was repeated without a trapped carrier. Counting from the valence-band top, the first cell alone gave (+1/0) at 0.46 eV; (0/−1) at 0.98 eV; (−1/−2) unsettled at 1.71 eV. A still larger cell might move (−1/−2) by up to as much again, either way.", "At a charge of −1, with two unpaired electrons and 50% of the atoms' spin on one Pd, it has 4 P at 2.40 Å, where In had 4 P at 2.54 Å. At a charge of −2, with one unpaired electron and 56% of the atoms' spin on one Pd, it has 4 P at 2.36 to 2.42 Å, where In had 4 P at 2.54 Å. At a charge of 0, with one unpaired electron and 44% of the atoms' spin on one Pd, it has 4 P at 2.36 to 2.41 Å, where In had 4 P at 2.54 Å. At a charge of +1, it has 4 P at 2.37 Å, where In had 4 P at 2.54 Å.", "These energies put the crystal 14 meV per atom above its competing phases of other formulas, which is within the functional's error, so it is taken as level with them, which narrows the chemical potentials' range or fixes them.", "Of that relaxation, 0.05 eV is the correction for the cell's size, mostly for the ions' polarisation beyond it. The motion and its forces are only those within the cell. By the forces that set off that motion, the phonons' mean energy is 36 meV, and so the Huang–Rhys factor is 5.4. That makes the band 0.20 eV wide at half its height in the cold, and 0.25 eV at 300 K. The two states' parabolas cross 1.5 eV up, which is the classical barrier to capture without light. Any error in HSE06's gap passes into these energies. Stiff modes rule the phonons' mean energy, so the Huang–Rhys factor is a lower bound. This isn't the light of a transition within Pd's own d or f shells, which wasn't calculated. In our tests of an earlier version of this method in GaN, emission peaks were 0.15 to 0.9 eV too low, or 4 to 26% of its gap.", "Where Pd has a partly filled d or f shell, its levels are less sure, since r²SCAN misplaces such a shell. The spin isn't settled, since in the first supercell, with no unpaired electrons the charge of −1 lies only about 0.07 eV higher than with two.", "These numbers aren't settled, and are only for information. With the Fermi level at the valence-band top, the formation energy came out at 2.63 eV at a charge of +3.", "The size correction reaches 1.7 eV in the first supercell, so the energy at a charge of −3 is less sure.", "The chemical potentials rest on energies at 0 K in r²SCAN, by our DFT code, of the elements, the host and any competing phases, each relaxed within its symmetry and searched for lower magnetic states in small cells. Those phases were picked from lists of known and predicted crystals by earlier calculations and learned potentials' estimates, so one may have been missed. Unmeasured cells that seem to be only the host with a little of the guest weren't counted."], "on HSE06": ["Our DFT code then relaxed the perfect cell and eleven of the defect's structures in HSE06, on the same lattice. The perfect cell's atoms hardly moved. The valence-band top and the gap of 2.27 eV are HSE06's by our DFT code for the crystal's own cell, whose atoms were relaxed likewise, but on a k-mesh and with its symmetry kept. That hardly changed the gap.", "At each structure's end our DFT code searched for a lower electronic state, with the net spin free. The atoms were held in that search, so it can miss a state that is lower only once they have moved. For the states that count it found none more than 0.03 eV lower.", "With r²SCAN, VASP also relaxed the states that are stable or nearly so in a larger supercell, of 96 atoms whose images lie 13.9 Å apart, and corrected them likewise. That changed their energies by −0.09 eV at +2, +0.13 eV at +1, +0.10 eV at 0, +0.09 eV at −1, −0.01 eV at −2 and −0.14 eV at −3. HSE06 wasn't run in that cell, and its energies at those charges are given the same changes. A still larger cell might move a level by up to as much again, either way. Any other charge takes the change of the nearest one that was repeated without a trapped carrier. Where its own hole is spread and not trapped, that state takes the change of the one without it.", "As the Fermi level rises through the gap, the defect's charge goes from +1 to 0, then −1, then −2. (+1/0) lies 0.31 eV above the valence-band top and 1.96 eV below the conduction-band bottom. (0/−1) lies 0.87 eV above the valence-band top and 1.39 eV below the conduction-band bottom. (−1/−2) lies 1.51 eV above the valence-band top and 0.75 eV below the conduction-band bottom.", "Counting from the valence-band top, the study from r²SCAN's energies, in the same gap, has (+1/0) at 0.43 eV; (0/−1) at 0.98 eV; (−1/−2) at 1.61 eV.", "At a charge of −1, with two unpaired electrons and 36% of the atoms' spin on one Pd, it has 4 P at 2.41 Å, where In had 4 P at 2.54 Å. At a charge of 0, with one unpaired electron and 65% of the atoms' spin on one Pd and two P, it has 4 P at 2.35 to 2.42 Å, where In had 4 P at 2.54 Å. At a charge of −2, with one unpaired electron and 44% of the atoms' spin on one Pd, it has 4 P at 2.36 to 2.44 Å, where In had 4 P at 2.54 Å. At a charge of +1, it has 4 P at 2.37 Å, where In had 4 P at 2.54 Å.", "The defect's own relaxation in HSE06 gained 0.03 eV at +3, 0.01 eV at +2, 0.00 eV at +1, 0.01 eV at 0, 0.01 eV at −1, 0.01 eV at −2 and 0.01 eV at −3.", "At a charge of 0 the defect can capture an electron from the conduction-band bottom, which frees 1.39 eV. The atoms then move, by 1.7 amu^½ Å in mass-weighted distance, and give 0.19 eV to phonons, so the emission peaks at 1.20 eV. Of that relaxation, 0.05 eV is the correction for the cell's size, mostly for the ions' polarisation beyond it. The motion and its forces are only those within the cell. By the forces that set off that motion, the phonons' mean energy is 36 meV, and so the Huang–Rhys factor is 5.3. That makes the band 0.19 eV wide at half its height in the cold, and 0.25 eV at 300 K. The two states' parabolas cross 1.9 eV up, which is the classical barrier to capture without light. Any error in HSE06's gap passes into these energies. Stiff modes rule the phonons' mean energy, so the Huang–Rhys factor is a lower bound. This isn't the light of a transition within Pd's own d or f shells, which wasn't calculated. This hybrid's light, as it's calculated here, wasn't checked against measurement.", "Where Pd has a partly filled d or f shell, its levels are less sure, since its starting structures and spins come from semilocal functionals, and a hybrid too can misplace such a shell."], "on DD-RSH-CAM": ["Our DFT code then relaxed the perfect cell and eleven of the defect's structures in DD-RSH-CAM, on the same lattice. The perfect cell's atoms moved by up to 0.01 Å, which gained 0.00 eV, and the defect's structures were given the same moves beforehand. The valence-band top and the gap of 2.38 eV are DD-RSH-CAM's by our DFT code for the crystal's own cell, whose atoms were relaxed likewise, but on a k-mesh and with its symmetry kept. That hardly changed the gap. DD-RSH-CAM's share of exact exchange falls from 100% at short range to 12% at long range, which is the inverse of the crystal's electronic permittivity, and is half way between at 0.4 Å.", "At each structure's end our DFT code searched for a lower electronic state, with the net spin free. The atoms were held in that search, so it can miss a state that is lower only once they have moved. For the states that count it found none more than 0.03 eV lower.", "With r²SCAN, VASP also relaxed the states that are stable or nearly so in a larger supercell, of 96 atoms whose images lie 13.9 Å apart, and corrected them likewise. That changed their energies by −0.09 eV at +2, +0.13 eV at +1, +0.10 eV at 0, +0.09 eV at −1, −0.01 eV at −2 and −0.14 eV at −3. DD-RSH-CAM wasn't run in that cell, and its energies at those charges are given the same changes. A still larger cell might move a level by up to as much again, either way. Any other charge takes the change of the nearest one that was repeated without a trapped carrier. Where its own hole is spread and not trapped, that state takes the change of the one without it.", "As the Fermi level rises through the gap, the defect's charge goes from +1 to 0, then −1, then −2. (+1/0) lies 0.37 eV above the valence-band top and 2.01 eV below the conduction-band bottom. (0/−1) lies 0.90 eV above the valence-band top and 1.48 eV below the conduction-band bottom. (−1/−2) lies 1.59 eV above the valence-band top and 0.79 eV below the conduction-band bottom.", "Counting from the valence-band top, the study from r²SCAN's energies, in HSE06's gap of 2.3 eV, has (+1/0) at 0.43 eV; (0/−1) at 0.98 eV; (−1/−2) at 1.61 eV.", "At a charge of −1, with two unpaired electrons and 40% of the atoms' spin on one Pd, it has 4 P at 2.41 Å, where In had 4 P at 2.54 Å. At a charge of 0, with one unpaired electron and 67% of the atoms' spin on one Pd and two P, it has 4 P at 2.35 to 2.42 Å, where In had 4 P at 2.54 Å. At a charge of −2, with one unpaired electron and 50% of the atoms' spin on one Pd, it has 4 P at 2.37 to 2.45 Å, where In had 4 P at 2.54 Å. At a charge of +1, it has 4 P at 2.37 Å, where In had 4 P at 2.54 Å.", "The defect's own relaxation in DD-RSH-CAM gained 0.02 eV at +3, 0.01 eV at +2, 0.01 eV at +1, 0.01 eV at 0, 0.01 eV at −1, 0.02 eV at −2 and 0.01 eV at −3.", "At a charge of 0 the defect can capture an electron from the conduction-band bottom, which frees 1.48 eV. The atoms then move, by 1.7 amu^½ Å in mass-weighted distance, and give 0.19 eV to phonons, so the emission peaks at 1.28 eV. Of that relaxation, 0.05 eV is the correction for the cell's size, mostly for the ions' polarisation beyond it. The motion and its forces are only those within the cell. By the forces that set off that motion, the phonons' mean energy is 36 meV, and so the Huang–Rhys factor is 5.4. That makes the band 0.20 eV wide at half its height in the cold, and 0.25 eV at 300 K. The two states' parabolas cross 2.1 eV up, which is the classical barrier to capture without light. Any error in DD-RSH-CAM's gap passes into these energies. Stiff modes rule the phonons' mean energy, so the Huang–Rhys factor is a lower bound. This isn't the light of a transition within Pd's own d or f shells, which wasn't calculated. This hybrid's light, as it's calculated here, wasn't checked against measurement.", "Where Pd has a partly filled d or f shell, its levels are less sure, since its starting structures and spins come from semilocal functionals, and a hybrid too can misplace such a shell."]}, "run_times": ["HSE06 single point, with a search for lower states, in our DFT code, 2 runs (48 atoms): 231 to 249 s each on 8 vCPUs (Intel Xeon).", "HSE06 relaxation, with a search for lower states, in our DFT code, 12 runs (48 atoms): 144 to 1,635 s each on 8 vCPUs (AMD EPYC, Intel Xeon).", "HSE06 band edges of the host in our DFT code, 2 runs (4 atoms): 5 to 6 s each on 16 vCPUs (AMD EPYC).", "HSE06 relaxation of the host's own cell in our DFT code (4 atoms): 10 s on 8 vCPUs (Intel Xeon).", "DD-RSH-CAM single point, with a search for lower states, in our DFT code, 2 runs (48 atoms): 265 to 553 s each on 8 vCPUs (Intel Xeon).", "DD-RSH-CAM relaxation, with a search for lower states, in our DFT code, 12 runs (48 atoms): 183 to 2,171 s each on 8 vCPUs (AMD EPYC, Intel Xeon).", "DD-RSH-CAM band edges of the host in our DFT code, 2 runs (4 atoms): 6 to 7 s each on 16 vCPUs (AMD EPYC).", "DD-RSH-CAM relaxation of the host's own cell in our DFT code (4 atoms): 28 s on 8 vCPUs (Intel Xeon).", "HSE06 single point of a reference in our DFT code, 2 runs (1 atoms): 12 to 24 s each on 8 vCPUs (AMD EPYC).", "r²SCAN single point, with a search for lower states, in our DFT code, 5 runs (48 atoms): 54 to 123 s each on 8 vCPUs (Intel Xeon).", "r²SCAN single point of a reference in our DFT code, 2 runs (1 atoms): 3 s each on 8 vCPUs (AMD EPYC).", "G₀W₀ of the host in our DFT code (4 atoms): 6 s on 16 vCPUs (AMD EPYC).", "G₀W₀ of a doped supercell in our DFT code (48 atoms): 34 s on 16 vCPUs (AMD EPYC)."]}